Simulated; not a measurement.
{"formula": "CoPtCrO6", "space_group": "C2/c", "property": "magnetic ground state among collinear orders", "method": {"name": "r²SCAN+U (U = 2.3 eV on Co and 1 eV on Cr)", "program": "dft", "known_error": "On oxides and halides with a U in our tests, it told rightly whether a magnet has a net moment or is an antiferromagnet in 158 of 184, missed measured ordered moments by 0.3 μB on average, and gave an order to 10 of 11 that really have none. Its competing phases and elements may have used any of our builds. Put on one zero, their energies agreed within 0.13 meV per atom in nine of ten, but about one magnetic run in fifty ended in another state."}, "notes": ["The moments are spins alone, and a site's is that within a sphere whose radius is about 0.4 of its atom's shortest bond.", "A label such as O2 counts that element's sites, in the structure's order.", "The values with spin–orbit coupling rest on a further run, with no atom moved and the spins started along c. All the others leave it out.", "The crystal's structure is within 0.1 Å of space group P-31c.", "With a U, an order of the d orbitals can distort a crystal far more than it really does."], "caution": "Some of these results are doubtful; see the notes after them.", "values": {"magnetic_order": "ferrimagnetic", "kind_of_order_is_decided_in_this_method": false, "net_moment_μB_per_formula_unit": 3.0, "magnetisation_T": 0.38, "site_moments_μB": {"Co": 2.93, "Pt": 0.25, "Cr": -1.84, "O2": 0.29, "O3": 0.31, "O1": 0.27}, "spin_polarisation_at_fermi_level_percent": -100, "whole_band_gap_of_the_insulating_spin_eV": 2.86, "with_spin_orbit": {"sizes_of_spin_moments_μB": {"Co": 2.93, "Pt": 0.24, "Cr": 1.83, "O": 0.28}, "net_spin_moment_μB_per_formula_unit": 2.93}, "without_it_on_the_same_k_points": {"sizes_of_spin_moments_μB": {"Co": 2.94, "Pt": 0.25, "Cr": 1.83, "O": 0.29}, "net_spin_moment_μB_per_formula_unit": 3.0}, "list_of_orders": [{"order": "the ground state's order (spins opposed in all of the Co–Cr pairs at 3.58 Å, none of the Co–Co pairs at 4.27 Å and none at 4.97 Å)", "energy_meV_per_magnetic_atom": -13.8}, {"order": "parallel spins on Co and Cr with Pt opposed", "energy_meV_per_magnetic_atom": 0}, {"order": "spins opposed in half of the Co–Cr pairs at 3.58 Å, all of the Co–Co pairs at 4.27 Å and none at 4.97 Å", "energy_meV_per_magnetic_atom": 11.2}]}, "structure": {"cell": {"a": 4.972, "b": 8.553, "c": 8.561, "beta": 90.25}, "sites": [["Co", "4a", 0, 0, 0], ["Pt", "4e", 0, 0.332, 0.25], ["Cr", "4e", 0, 0.6683, 0.25], ["O", "8f", 0.156, 0.4945, 0.629], ["O", "8f", 0.1633, 0.1737, 0.6271], ["O", "8f", 0.1799, 0.1676, 0.1262]], "relaxed_in": "r²SCAN+U (U = 2.3 eV on Co and 1 eV on Cr)", "starting_structure": "a calculated one from the Alexandria database"}, "ground_state": {"method": "r²SCAN+U", "program": "dft", "energy_above_hull_meV_per_atom": 148}, "notes_on_the_results": {"notes": ["By their coarse meshes of k-points, the list's energies can be several meV off.", "The polarisation is averaged over about 0.1 eV, and is negative since it favours the minority spin.", "The crystal's relaxation began in space group P-31c with 18 atoms in the primitive cell, and didn't keep that symmetry.", "The magnetic order is undecided, since the states that were compared may fill their orbitals differently. The values are for the one that ends lowest. Spins are opposed in all of the Co–Cr pairs at 3.55 Å and in all at 3.58 Å.", "This is the lowest state found from 31 collinear starts. The list's distances and energies, per Co or Cr atom, are from rougher runs with fewer k-points, on the structure relaxed from parallel spins. The list leaves out further states, from +45 up.", "The electrons with a U may settle in several states, and this is the lowest that a search found in this cell. The orbitals with a U have less symmetry than the starting structure, and the atoms were free to follow. A second search, in the final magnetic order, lowered the energy by 9 meV per atom, so the magnetic orders were ranked with other orbitals, and the ranking is in doubt.", "It is a half-metal, with its gap in the majority spin.", "The crystal comes out as a metal with its U, which suits insulators: a U favours moments, and an order of charges or orbitals that would open a gap can be missed."]}}